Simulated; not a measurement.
{"formula": "Hf2FePdSb2", "space_group": "I-42d", "property": "Bader charges", "method": {"name": "r²SCAN, with Bader's analysis of the density", "program": "our DFT code", "known_error": "In our tests on over 100 crystals, our DFT code's and VASP's mean charges of an element differed by 0.01 e in the median, and by about 0.3 e at most, in perchlorates, where our DFT code's match a calculation with all the electrons."}, "notes": ["A Bader charge is not an oxidation state: in a salt it's usually smaller, and in an alloy it also counts how the atoms share the space.", "Our own script averages the atoms' charges, and gives any maximum of the density on a bond between two like atoms of a non-metal or metalloid to those atoms.", "The values leave out spin–orbit coupling."], "caution": "The crystal's structure or ground state is in some doubt; see the notes after the results.", "values": {"mean_charges_e": {"Hf": 1.57, "Fe": -0.87, "Pd": -1.26, "Sb": -0.51}, "mean_basin_volumes_Å3": {"Hf": 15.1, "Fe": 15.8, "Pd": 21.1, "Sb": 25.6}}, "structure": {"cell": {"a": 6.207, "c": 12.28}, "sites": [["Hf", "8d", 0.2379, 0.25, 0.125], ["Fe", "4a", 0, 0, 0], ["Pd", "4b", 0, 0, 0.5], ["Sb", "8d", 0.7655, 0.25, 0.125]], "relaxed_in": "r²SCAN", "starting_structure": "a calculated one from the Open Quantum Materials Database"}, "ground_state": {"method": "r²SCAN", "program": "our DFT code", "energy_above_hull_meV_per_atom": 0, "magnetic_order": "none"}, "notes_on_the_results": {"notes": ["The remaining notes are on the crystal's structure and ground state.", "Without spin–orbit coupling, a narrow gap in r²SCAN of a compound of Sb, Te, Hg or Tl can be too wide as well as too narrow."]}, "run_times": {"this_property": ["Our DFT code, r²SCAN single point with Bader charges (12 atoms, 144 k-points): 99 s on 4 vCPUs (AMD EPYC)."]}}